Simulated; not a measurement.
{"formula": "Mg3NiAl3Si2", "space_group": "P-62m", "property": "optical response and colour of a metal", "method": {"name": "r²SCAN", "program": "dft", "known_error": "In our tests on 21 metals, its reflectance near 633 nm missed the measured one by 4 percentage points in the median, but by 19 to 28 in copper, TiN and AuAl₂, and in an earlier test by 38 in VN."}, "notes": ["The spectrum is that of independent particles, without local fields or spin–orbit coupling. The free electrons' damping isn't calculated, but taken as 0.1 eV. The transitions between bands are smeared by 0.1 eV, and their lifetimes, which would smooth peaks and dips, are left out.", "A reflectance is a flat surface's at normal incidence, and the colour is that of its mirror reflection in daylight. They and ε are means over polarisations. The film is free-standing and has that mean ε, and the sunlight is AM1.5G. The sphere is far smaller than the wavelength, and a value for a range is a mean over photon energy. The dip is the lowest clear local minimum from 390 to 750 nm, and its place is only rough.", "The lowest plasmon is taken as the first energy at which ε₁ rises through zero with an ε₂ under 2, or under 5 if that zero is sharp. The strongest peak of energy loss can lie far higher. Over 8 eV ε₁ often grazes zero, so the plasmon can be many eV wide, and another zero could have counted. Its energy hasn't been tested against measurement."], "values": {"unscreened_plasma_energy_of_free_electrons_eV": 4.4, "least_unscreened_plasma_energy_over_polarisations_eV": 3.68, "polarisation_of_plasmon_and_onset": "along c", "lowest_plasmon_eV": 15.94, "interband_onset_eV": null, "reflectance_percent": {"450 nm": 59, "550 nm": 59, "633 nm": 66, "650 nm": 66}, "permittivity_at_633_nm": {"ε1": 3.7, "ε2": 38}, "dip_in_reflectance": {"wavelength_nm": 520, "reflectance_percent": 55}, "interband_ε2": {"0.5 eV": 17, "0.75 eV": 22, "1 eV": 10, "1.25 eV": 13, "1.5 eV": 35, "2 eV": 37, "3 eV": 29, "5 eV": 6.8}, "colour_CIELAB": {"L*": 82, "a*": 6, "b*": 1, "C*": 6}, "sunlight_absorbed_by_an_opaque_piece_percent": 41, "daylight_through_a_10_nm_film_percent": 13, "width_of_hyperbolic_range_eV": 0.0, "absorption_of_a_small_sphere_in_water_um2_per_um3": {"400 to 700 nm": 9.1, "700 to 1350 nm": 2.9}, "mean_interband_ε2_from_800_to_2500_nm": 20}, "structure": {"cell": {"a": 6.639, "c": 3.872}, "sites": [["Mg", "3f", 0.3976, 0, 0], ["Ni", "1a", 0, 0, 0], ["Al", "3g", 0.7599, 0, 0.5], ["Si", "2d", "1/3", "2/3", 0.5]], "relaxed_in": "r²SCAN", "starting_structure": "a calculated one from the Alexandria database"}, "ground_state": {"method": "r²SCAN", "program": "dft", "energy_above_hull_meV_per_atom": 51, "magnetic_order": "none"}, "notes_on_the_results": {"notes": ["The free electrons' plasma energy is 4.40 eV (3.7 across c and 5.6 along c). The plasmon is given for light polarised along c, where the crystal conducts best. That polarisation's ε₁ first rises through zero at 1.01 eV, but with an ε₂ of 8.5 that is too damped to count as a plasmon. The lowest zero that is sharp, or has little loss, is the plasmon at 15.94 eV.", "Up to 8 eV, the mean ε₂ of the transitions between bands has local peaks of 24 at 0.7 eV and 43 at 1.8 eV. For light polarised along c, the ε₂ of the transitions between bands is already over 1 at 0.3 eV, the lowest energy that is looked at, so no onset is given. A clear window, in which it stays under 1 just above the plasmon, is looked for only where the plasmon lies under 5 eV.", "At 633 nm, by axis, ε is 12 + 48i across c and −14 + 19i along c. Depending on the polarisation, it reflects 64% across c and 70% along c, a contrast of 6 points.", "Between 0.5 and 5 eV, a small sphere of it in water absorbs with its most prominent peak at 0.99 eV, where its cross-section for each volume is 6.9 μm² per μm³ and ε is −3.0 + 8.6i for the polarisation that absorbs most. By 5 eV that cross-section has risen further, to 53. The sphere's plasmon needs ε₁ near −3.5 and a small ε₂.", "From 1.58 eV to 2.34 eV, ε₁ is negative for one polarisation and positive for another, and that is the widest of several such stretches. But to count as hyperbolic it has to be larger in size than ε₂ in both, and no such range is 0.05 eV wide. Within that stretch it comes nearest at 1.79 eV, where ε is 26 + 48i across c and −17 + 32i along c."]}, "run_times": {"this_property": ["r²SCAN single point with independent-particle optics (9 atoms, 539 k-points, 83 bands, k·p interpolation between the k-points): 54 s on 4 vCPUs (AMD EPYC)."]}}